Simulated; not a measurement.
{"material": "amorphous SiO₂/largely crystalline HfO₂ with an oxide layer of 50% Ti and 50% U", "family": "dipole layers between amorphous silica and largely crystalline hafnia", "design": {"dopant": "U", "codopant": "Ti", "share": 50}, "added_cations_1e14_per_cm2": {"Ti": 3.63, "U": 3.63}, "method": "Learned potentials made this structure. NEP89 quenched the two films, and PET-MAD relaxed them, and then, with every mass set to 25 u, melted the middle of the stack at 5000 K, held it at 3200 K for 4.5 ps, cooled it to 1400 K in 9 ps and then to 100 K, and relaxed it. r²SCAN at 500 eV (PAW, Γ point, dipole correction) then relaxed it for up to 12 steps, towards 0.12 eV/Å. Atoms tagged 0 stayed where the potentials put them, and those tagged 2 moved as one body. The undoped stacks' and crystalline oxides' values were calculated beforehand in the DFT code, with the same PAW files. A threshold shift is the vacuum step of a blank, which is the same stack with a layer of HfO₂, less this stack's.", "check_against_measurements": "This method missed its check: for six elements, differences between mean shifts were 0.32 V off, where 0.25 was allowed and predicting no change gives 0.44. That supports a large change's direction, and not its size. The other quantities are unchecked. Measured with Ti alone, in other stacks: about +0.25 V for 1 nm of its oxide (Maeng et al., Applied Physics Letters 96, 082905, 2010). No measured shift was compared for U.", "limits": "There is no silicon channel, gate metal or fixed charge, and the layer was put at the interface by hand. The potentials have no explicit long-range electrostatics. PET-MAD's energies favour large dipoles more than r²SCAN's do, so it probably exaggerates differences between layers. The slab's free faces can set its gap. The melt's height is fixed by an assumed volume for each oxide, which the added thickness mostly repeats.", "note": "This is one small glass. Its step scatters from glass to glass by 0.6 to 1.2 V, depending on the layer, so only the mean of many is a prediction. A state's shares are as the DFT code divides it among the atoms, and another division would give other shares.", "zero_of_the_shifts": "The blank only adds HfO₂ to HfO₂, which should shift nothing, yet its vacuum step lies 0.26 ± 0.05 V from that of the stack with no layer, for an unknown cause. So the zero of these shifts is unsure by about that much, and those from the blank were mostly more negative than the measured ones. This layer's mean shift is negative from the blank and positive from the stack with no layer, so the calculation doesn't show which way it moves a threshold.", "threshold_shift_of_all_cells_V": {"mean": -0.193, "standard_error": 0.068, "cells": 116, "mean_from_the_stack_with_no_layer": 0.072}, "r2SCAN": {"vacuum_step_hafnia_less_silica_eV": -1.785, "slab_gap_eV": 2.016, "highest_filled_state_shares": {"O": 0.93, "Si": 0.0, "Hf": 0.05, "Ti": 0.0, "U": 0.02}, "lowest_empty_state_shares": {"O": 0.15, "Si": 0.0, "Hf": 0.01, "Ti": 0.0, "U": 0.83}, "threshold_shift_V": 0.105, "largest_force_left_eV_per_angstrom": 0.106, "dopants": {"Ti": {"effective_coordination_number": 4.08, "oxygen_bond_angstrom": 1.838, "share_of_its_oxygens_on_Si": 0.59, "share_of_its_oxygens_on_Hf": 0.29}, "U": {"effective_coordination_number": 5.18, "oxygen_bond_angstrom": 2.068, "share_of_its_oxygens_on_Si": 0.04, "share_of_its_oxygens_on_Hf": 0.75}}, "Si_O_Si_bridges": 41, "oxygens_on_one_Si": 14, "O_O_bonds": 0}, "structure_from_the_learned_potentials": {"cell_angstrom": [10.5, 10.5, 30.0], "elements": "O O Si O O Si O Si Si O O O Si O O O O O O O O O O Si O O O O O Si Si O Si Si O O O O Si O O O O Si Si O Si Si Si O O Si Si O Si O O O Si O O O Si O Si O O Si O O O Si O O Hf O O O Hf O Hf O O O O O O Hf O O Hf O O O O O Hf O Hf O Hf O Hf O Hf Hf O Hf Hf Hf O Hf O O Hf O O Hf O Hf O Hf O O O O O O O O Hf Hf O Hf O O O O Hf O Hf O O O O O Ti O U O O O O U O O O O U O Ti Ti Ti U O O O O O O O O", "tags": "1011100100000111101111000110011001011110001000101000001011010010000110101212212112111221121111211222112222122221212121221122122111121112222112121111111111111111111111111111", "positions_angstrom": [[6.174, 5.113, 16.299], [4.267, 9.809, 8.953], [0.625, 3.553, 13.291], [5.744, 2.195, 18.937], [2.519, 9.625, 15.651], [1.011, 0.326, 6.906], [6.202, 9.382, 7.033], [7.05, 0.12, 12.098], [4.406, 6.244, 7.374], [1.91, 1.123, 5.804], [3.037, 5.492, 7.765], [6.726, 3.792, 5.345], [10.164, 8.204, 6.793], [1.088, 6.359, 10.144], [9.891, 9.591, 15.306], [9.982, 7.615, 17.082], [0.489, 4.376, 11.875], [7.624, 4.59, 7.763], [2.138, 9.085, 10.489], [7.002, 7.358, 11.556], [6.632, 1.214, 10.934], [2.964, 1.023, 10.496], [8.337, 10.475, 8.023], [10.288, 6.881, 9.334], [7.386, 8.302, 9.072], [1.875, 3.967, 9.53], [8.14, 9.645, 11.324], [5.408, 3.419, 7.627], [9.9, 5.67, 8.329], [1.782, 8.952, 12.074], [6.072, 6.47, 17.187], [10.489, 1.35, 7.611], [3.357, 1.663, 6.331], [1.581, 4.957, 10.796], [8.288, 2.269, 6.691], [4.358, 1.399, 13.565], [2.918, 5.204, 11.681], [7.802, 1.031, 13.249], [7.936, 8.194, 10.59], [9.252, 4.658, 5.841], [2.946, 2.609, 7.612], [0.332, 9.541, 6.18], [0.246, 9.304, 12.397], [2.288, 4.052, 7.94], [7.985, 3.82, 6.373], [8.599, 2.178, 9.327], [7.493, 2.522, 10.487], [4.647, 9.438, 7.412], [2.792, 10.221, 9.522], [0.233, 6.815, 6.158], [1.908, 10.267, 8.13], [6.268, 4.406, 8.616], [8.918, 1.454, 7.93], [4.84, 5.424, 6.009], [7.18, 4.982, 14.98], [10.433, 8.205, 8.407], [2.708, 10.081, 12.862], [6.469, 3.692, 10.014], [7.622, 9.087, 7.686], [9.287, 7.309, 10.514], [4.16, 0.255, 6.559], [5.475, 5.844, 8.583], [3.276, 6.384, 12.755], [4.175, 7.852, 7.165], [10.364, 5.351, 6.796], [8.543, 8.26, 6.634], [1.026, 4.237, 6.939], [8.225, 2.608, 13.316], [7.877, 8.51, 14.086], [4.233, 2.712, 5.415], [8.186, 3.155, 11.788], [5.255, 3.833, 6.03], [2.665, 1.866, 15.776], [6.773, 0.658, 24.595], [7.018, 2.451, 20.469], [6.776, 4.157, 24.605], [1.522, 0.656, 24.595], [5.692, 0.674, 21.003], [2.817, 9.398, 24.226], [8.218, 0.539, 20.461], [7.055, 5.801, 20.5], [9.543, 2.405, 22.836], [2.915, 2.179, 18.658], [0.499, 2.502, 19.067], [6.61, 6.061, 13.936], [9.214, 7.657, 24.647], [6.821, 5.904, 22.643], [10.464, 5.923, 15.794], [5.828, 4.201, 20.973], [6.818, 9.407, 22.638], [1.889, 2.332, 20.512], [0.441, 0.619, 20.864], [3.202, 6.086, 18.986], [5.681, 7.589, 20.989], [6.822, 2.414, 22.641], [0.509, 0.813, 17.158], [9.685, 4.142, 19.358], [1.57, 5.902, 22.643], [2.82, 2.401, 24.229], [6.774, 7.659, 24.596], [7.005, 9.459, 20.571], [7.124, 7.615, 16.825], [8.069, 9.404, 24.221], [4.29, 9.4, 22.836], [0.156, 0.655, 23.121], [8.07, 2.403, 24.225], [4.441, 0.443, 17.044], [8.07, 5.904, 24.228], [2.818, 5.899, 24.23], [0.155, 7.654, 23.122], [3.963, 7.651, 24.653], [4.423, 7.726, 19.289], [3.968, 4.15, 24.655], [8.287, 4.133, 20.834], [5.404, 7.652, 23.125], [3.047, 7.746, 20.856], [4.292, 5.902, 22.842], [9.675, 0.806, 18.98], [1.522, 7.651, 24.598], [0.159, 4.155, 23.126], [2.816, 4.477, 16.742], [1.767, 9.422, 20.491], [9.214, 0.652, 24.646], [9.541, 9.406, 22.83], [4.856, 8.343, 14.668], [3.962, 0.646, 24.648], [1.572, 2.411, 22.642], [0.925, 4.407, 14.642], [8.498, 2.508, 18.905], [5.738, 9.36, 19.013], [7.868, 9.28, 16.117], [5.409, 4.154, 23.129], [0.429, 9.294, 18.882], [0.852, 9.331, 16.712], [0.462, 4.142, 21.016], [4.295, 2.404, 22.842], [1.568, 9.402, 22.639], [9.218, 4.153, 24.649], [5.404, 0.652, 23.123], [8.523, 5.779, 18.951], [9.78, 7.44, 19.111], [1.525, 4.154, 24.604], [8.222, 7.875, 20.348], [9.542, 5.904, 22.839], [1.771, 2.436, 12.959], [3.114, 9.321, 18.861], [6.138, 7.643, 13.116], [0.478, 7.661, 20.933], [4.412, 0.7, 18.925], [2.984, 4.054, 20.784], [6.363, 10.396, 15.515], [0.093, 4.127, 17.183], [8.639, 5.314, 15.554], [1.529, 2.824, 16.783], [8.547, 10.114, 17.807], [1.764, 7.025, 16.265], [7.274, 3.483, 14.306], [3.008, 0.619, 20.71], [4.412, 10.187, 14.829], [0.54, 5.843, 19.096], [3.248, 6.093, 16.059], [9.66, 8.615, 13.728], [3.024, 1.316, 12.341], [2.085, 5.81, 20.548], [10.304, 7.059, 14.175], [4.551, 7.105, 17.044], [4.619, 7.103, 12.298], [2.103, 7.498, 12.667], [5.969, 6.248, 18.81], [3.436, 5.824, 14.268], [5.871, 9.718, 12.716], [9.782, 2.734, 13.72]]}, "structure_after_r2SCAN": {"cell_angstrom": [10.5, 10.5, 30.0], "elements": "O O Si O O Si O Si Si O O O Si O O O O O O O O O O Si O O O O O Si Si O Si Si O O O O Si O O O O Si Si O Si Si Si O O Si Si O Si O O O Si O O O Si O Si O O Si O O O Si O O Hf O O O Hf O Hf O O O O O O Hf O O Hf O O O O O Hf O Hf O Hf O Hf O Hf Hf O Hf Hf Hf O Hf O O Hf O O Hf O Hf O Hf O O O O O O O O Hf Hf O Hf O O O O Hf O Hf O O O O O Ti O U O O O O U O O O O U O Ti Ti Ti U O O O O O O O O", "tags": "1011100100000111101111000110011001011110001000101000001011010010000110101212212112111221121111211222112222122221212121221122122111121112222112121111111111111111111111111111", "positions_angstrom": [[6.115, 4.805, 16.118], [4.267, 9.809, 8.953], [0.546, 3.467, 13.093], [5.711, 2.091, 18.493], [2.569, 9.494, 15.437], [1.011, 0.326, 6.906], [6.202, 9.382, 7.033], [7.039, -0.002, 12.03], [4.406, 6.244, 7.374], [1.91, 1.123, 5.804], [3.037, 5.492, 7.765], [6.726, 3.792, 5.345], [10.164, 8.204, 6.793], [1.095, 6.365, 10.132], [9.807, 9.463, 15.0], [9.713, 7.542, 16.652], [0.316, 4.301, 11.708], [7.624, 4.59, 7.763], [2.177, 9.036, 10.439], [6.929, 7.163, 11.432], [6.671, 1.084, 10.853], [2.967, 1.018, 10.442], [8.337, 10.475, 8.023], [10.288, 6.881, 9.334], [7.386, 8.302, 9.072], [1.858, 3.944, 9.513], [8.157, 9.446, 11.407], [5.408, 3.419, 7.627], [9.9, 5.67, 8.329], [1.792, 8.945, 12.012], [5.968, 6.198, 16.911], [10.489, 1.35, 7.611], [3.357, 1.663, 6.331], [1.497, 4.922, 10.752], [8.288, 2.269, 6.691], [4.436, 1.336, 13.458], [2.769, 5.122, 11.736], [7.825, 0.843, 13.188], [7.895, 8.057, 10.565], [9.252, 4.658, 5.841], [2.946, 2.609, 7.612], [0.332, 9.541, 6.18], [0.257, 9.325, 12.259], [2.288, 4.052, 7.94], [7.985, 3.82, 6.373], [8.599, 2.178, 9.327], [7.465, 2.458, 10.453], [4.647, 9.438, 7.412], [2.794, 10.2, 9.496], [0.233, 6.815, 6.158], [1.908, 10.267, 8.13], [6.268, 4.406, 8.616], [8.918, 1.454, 7.93], [4.84, 5.424, 6.009], [7.052, 4.739, 14.761], [10.433, 8.205, 8.407], [2.725, 10.086, 12.778], [6.445, 3.637, 10.0], [7.622, 9.087, 7.686], [9.276, 7.236, 10.524], [4.16, 0.255, 6.559], [5.475, 5.844, 8.583], [3.194, 6.339, 12.728], [4.175, 7.852, 7.165], [10.364, 5.351, 6.796], [8.543, 8.26, 6.634], [1.026, 4.237, 6.939], [8.224, 2.417, 13.262], [7.765, 8.24, 13.989], [4.233, 2.712, 5.415], [8.146, 3.042, 11.777], [5.255, 3.833, 6.03], [2.341, 1.746, 15.354], [6.751, 0.546, 24.155], [6.976, 2.341, 20.066], [6.754, 4.045, 24.165], [1.5, 0.543, 24.156], [5.656, 0.547, 20.526], [2.796, 9.286, 23.787], [8.196, 0.504, 20.224], [7.013, 5.683, 20.12], [9.521, 2.293, 22.396], [2.838, 2.03, 18.226], [0.454, 2.427, 18.649], [6.375, 5.763, 13.73], [9.193, 7.545, 24.208], [6.799, 5.792, 22.204], [10.311, 5.829, 15.471], [5.775, 4.052, 20.575], [6.796, 9.295, 22.198], [1.879, 2.297, 20.08], [0.405, 0.487, 20.39], [2.998, 6.119, 18.44], [5.634, 7.526, 20.555], [6.8, 2.302, 22.202], [0.277, 0.62, 16.852], [9.582, 4.052, 18.883], [1.548, 5.789, 22.204], [2.798, 2.289, 23.79], [6.752, 7.546, 24.157], [7.057, 9.35, 20.068], [7.052, 7.307, 16.596], [8.047, 9.292, 23.782], [4.268, 9.288, 22.396], [0.134, 0.543, 22.682], [8.048, 2.291, 23.786], [4.382, 0.521, 16.602], [8.048, 5.792, 23.789], [2.797, 5.787, 23.791], [0.133, 7.542, 22.683], [3.941, 7.539, 24.214], [4.409, 7.642, 18.898], [3.946, 4.038, 24.216], [8.234, 4.002, 20.391], [5.382, 7.54, 22.686], [3.005, 7.631, 20.431], [4.27, 5.79, 22.403], [9.631, 0.649, 18.713], [1.5, 7.539, 24.159], [0.137, 4.043, 22.686], [2.538, 4.308, 16.538], [1.792, 9.328, 20.072], [9.192, 0.54, 24.207], [9.519, 9.293, 22.39], [4.858, 8.227, 14.489], [3.94, 0.534, 24.209], [1.55, 2.299, 22.202], [0.859, 4.384, 14.387], [8.464, 2.314, 18.499], [5.713, 9.254, 18.557], [7.928, 8.909, 15.966], [5.387, 4.042, 22.69], [0.569, 9.052, 18.426], [0.865, 9.136, 16.32], [0.409, 4.061, 20.542], [4.273, 2.292, 22.402], [1.546, 9.29, 22.2], [9.196, 4.04, 24.21], [5.382, 0.54, 22.684], [8.423, 5.712, 18.552], [9.589, 7.466, 18.724], [1.503, 4.042, 24.164], [8.161, 7.657, 20.146], [9.52, 5.792, 22.4], [1.739, 2.419, 12.741], [3.164, 9.288, 18.479], [6.073, 7.419, 13.008], [0.42, 7.559, 20.498], [4.398, 0.614, 18.548], [2.917, 4.046, 20.214], [6.436, 10.109, 15.478], [-0.192, 4.019, 16.817], [8.519, 5.228, 15.152], [1.292, 2.642, 16.489], [8.48, 9.48, 18.059], [1.565, 7.006, 16.061], [7.203, 3.204, 14.238], [2.967, 0.562, 20.319], [4.512, 10.083, 14.63], [0.402, 5.82, 18.621], [3.03, 5.98, 16.019], [9.527, 8.529, 13.403], [3.05, 1.316, 12.254], [1.912, 5.776, 20.045], [10.217, 6.993, 13.837], [4.519, 6.954, 16.709], [4.528, 7.006, 12.167], [2.088, 7.516, 12.667], [5.793, 6.007, 18.52], [3.357, 5.8, 14.25], [5.83, 9.613, 12.607], [9.788, 2.567, 13.645]]}, "run_times": ["melt and quench of 2 cells with the learned potential PET-MAD, 64 runs (172 atoms): 2,239 to 7,518 s each on 4 vCPUs (AMD EPYC, Intel Xeon).", "r²SCAN relaxation, 127 runs (172 atoms): 419 to 7,161 s each on 16 vCPUs (AMD EPYC, Intel Xeon).", "HSE06 single point, 3 runs (172 atoms): 728 to 854 s each on 16 vCPUs (AMD EPYC)."]}